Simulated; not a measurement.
{"formula": "BiCoSe", "space_group": "P2_13", "property": "point defect", "of": {"defect": "Se vacancy"}, "method": {"name": "r²SCAN supercell at one k-point, searched from several starting structures in PBEsol, corrected for its size, and set against HSE06's band edges", "program": "VASP 6.6.1, with our DFT code for the band edges and the permittivity, and pydefect 0.10.1 for the correction", "known_error": "Seven anion vacancies' levels were 0.6 eV from measured ones on average; formation energies were 0.5 eV off for Schottky and Frenkel pairs, nearly all in halides, and a like calculation of neutral oxygen vacancies was 0.8 eV off."}, "notes": ["Charges from +2 to −2 were calculated, in a supercell of 48 atoms whose images lie 10.6 Å apart. There, at one mean-value k-point, away from Γ, VASP relaxed 13 defect structures with PBEsol, and then, with r²SCAN, the best at each charge that the defect held. A relaxation stops, often at its first step in the second functional, once it is predicted to gain under 4 meV more in the first or 8 meV in the second, and that gain is counted. One that runs out of steps may have up to 50 meV left. The size correction (after Kumagai and Oba) uses a static permittivity of 35, from our DFT code's perturbation theory with r²SCAN. That functional gives this crystal a direct gap of only 0.54 eV, so the permittivity is a rough one, from a coarse k-mesh that avoids the points of high symmetry.", "HSE06 may make the gap of a non-magnetic compound of Co far too wide, as it does pyrite's by over 1 eV, so levels may lie nearer one edge or both than is given. The edges' error also passes into the formation energies of charged states, and of those with a shallow or localised carrier.", "The remaining notes are on the crystal's structure and ground state.", "Without spin–orbit coupling, the gap in r²SCAN of a compound of Pb, Bi or Po can be far wider than the real one, as it is in PbTe and Bi₂Te₃.", "With spin–orbit coupling a gap in r²SCAN is usually too narrow, so it needn't be nearer the real one than the gap without.", "r²SCAN puts the magnetic metals Cr, Fe and Co too low in energy beside many of their compounds, so this crystal's energy above the hull may be too high."], "caution": "Some of these results are doubtful; see the notes after them.", "values": {"host_band_gap_eV": 0.82, "stable_charges": [0], "transition_levels": [], "formation_energy_with_fermi_level_at_valence_band_top_eV": {"0": 2.28}, "formation_energy_with_fermi_level_in_mid_gap_eV": 2.28, "growth_for_these_energies": {"favours_the_defect": "most", "chemical_potentials_from_elements_at_0_K_eV": {"Se": -0.72}, "in_equilibrium_with": ["the phases into which the crystal would decompose, in its place", "elemental Bi", "solid Bi₂Se₃ from the Materials Project"]}}, "structure": {"cell": {"a": 6.133}, "sites": [["Bi", "4a", 0.3658, 0.3658, 0.3658], ["Co", "4a", 0.0172, 0.0172, 0.0172], ["Se", "4a", 0.6257, 0.6257, 0.6257]], "relaxed_in": "r²SCAN", "starting_structure": "a calculated one from the Alexandria database"}, "ground_state": {"method": "r²SCAN", "program": "our DFT code", "energy_above_hull_meV_per_atom": 115, "magnetic_order": "none"}, "notes_on_the_results": {"notes": ["Aligned by the mean electrostatic potential, HSE06's valence-band top lies 0.29 eV below r²SCAN's, and its conduction-band bottom 0.16 eV above r²SCAN's, whose gap is 0.37 eV with the supercell's settings. These values leave out spin–orbit coupling, which narrows the ground state's gap by 0.11 eV. Unless it is said below, a deep level stays put while those edges move, so its depth changes by that edge's shift.", "The defect is neutral at every Fermi level, with no level in the gap.", "At a charge of 0, its 3 nearest Co (at first 2.45 Å away) move about 0.1 Å outwards, and its nearest Bi (at first 2.76 Å away) moves about 0.2 Å inwards.", "These energies put the crystal 115 meV per atom above its competing phases of other formulas, so it is taken as level with them, which narrows the chemical potentials' range or fixes them.", "No growth is in equilibrium with so unstable a crystal. Its own atoms' chemical potentials are on average 0.12 eV higher than those that are used, and one element's may be many times that, which would shift the formation energies, but not the levels.", "The remaining notes are on the crystal's structure and ground state.", "Learned potentials relaxed some other structures of this formula and put them higher, and DFT didn't calculate them, so one may still be lower."]}, "run_times": {"this_property": ["Our DFT code, HSE06 single point with band energies (12 atoms, 54 k-points, bands at 3 k-points): 2.3 min on 16 vCPUs (Intel Xeon).", "Our DFT code, HSE06 single point (12 atoms, 54 k-points): 58 s on 16 vCPUs (Intel Xeon).", "Our DFT code, r²SCAN single point with band energies (12 atoms, 5×5×5 k-mesh, bands at 4 k-points): 24 s on 4 vCPUs (Intel Xeon).", "Our DFT code, r²SCAN DFPT permittivity and Born charges with their ground state (12 atoms, 32 k-points): 28 min on 4 vCPUs (Intel Xeon).", "Our DFT code, r²SCAN DFPT Γ-point phonons with their ground state (12 atoms, 32 k-points): 23 min on 16 vCPUs (Intel Xeon).", "pydefect, finite-size charge corrections, 10 runs: 2 to 3 s each on 4 vCPUs (Intel Xeon), summing to 21 s.", "Its runs, timed or not, include those on the perfect crystal, and any on an element, but not those behind its hull of competing phases."]}}